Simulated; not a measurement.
{"formula": "Y2Ir5B4", "space_group": "Fmmm", "property": "surface energy and work function", "of": {"face": "(1 1 1)", "terminations": ["Ir, with Y at 0.62 Å beneath it as cut", "Y, with B at 0.31 Å beneath it as cut"]}, "method": {"name": "r²SCAN on a slab", "program": "dft", "known_error": "In our r²SCAN tests, work functions were 0.2 eV too low on average and up to 0.7 (37 faces of 16 crystals), and five elements' mean surface energies within 21% of measurement; compounds' are untested."}, "notes": ["The surface stress is rough: in our test on one face of a metal, it went from 0.8 to 1.9 N/m with the mesh and the thickness.", "The cut breaks 23.3 Y–Ir (3.06 to 3.21 Å), 11.6 Ir–B (2.12 to 2.24 Å), 11.6 Ir–Ir (2.74 to 2.84 Å), 11.6 Y–B (3.13 Å) and 2.9 Y–Y (3.18 Å) bonds per nm², for the two new faces together.", "The slab's two sides differ, so its energy and stress are their means, and any pair of numbers is in the order of the terminations.", "The slab is bare and stoichiometric. A learned potential (PET-OMat) chose its cut and starting positions, from which r²SCAN relaxed it, with its middle held. A reconstruction may have been missed, and no other thickness was tried.", "The values leave out spin–orbit coupling."], "values": {"mean_surface_energy_J_per_m2": 2.26, "work_function_eV": [4.14, 3.36], "mean_tensile_surface_stress_averaged_over_directions_N_per_m": 1.4, "outer_atoms_move_out_from_slab_middle_A": [{"Ir": -0.14}, {"Y": -0.23}]}, "structure": {"cell": {"a": 5.479, "b": 9.722, "c": 11.366}, "sites": [["Y", "8i", 0, 0, 0.3602], ["Ir", "4a", 0, 0, 0], ["Ir", "8e", 0.25, 0.25, 0], ["Ir", "8f", 0.25, 0.25, 0.25], ["B", "16m", 0, 0.1559, 0.1331]], "relaxed_in": "r²SCAN", "starting_structure": "a calculated one, made by putting other elements into a structure from the Materials Project or the Crystallography Open Database and relaxing it with the learned potential PET-OMat", "slab": {"atoms": 33, "thickness_A": 13.2, "surface_cell": {"a": 5.58, "b": 6.31, "gamma": 77.7}}}, "ground_state": {"method": "r²SCAN", "program": "dft", "energy_above_hull_meV_per_atom": 0, "magnetic_order": "none"}, "notes_on_the_results": {"notes": ["Another cut of this face gives 2.25 J/m²."]}, "run_times": {"this_property": ["The learned potential PET-OMat, first guess at the structure, which DFT may not use (11 atoms): 12 s on 4 vCPUs (AMD EPYC).", "The learned potential PET-OMat, screening and relaxations of candidate slabs, 3 runs (at most 112 atoms): from 48 s (1 face) to 6.1 min (13 faces) on 16 vCPUs, summing to 7.9 min.", "r²SCAN relaxation in a fixed cell (33 atoms, 49 k-points, cell with vacuum, 5 steps): 1.8 min on 4 vCPUs (Intel Xeon 6975P-C).", "r²SCAN relaxation in a fixed cell (66 atoms, 28 k-points, cell with vacuum, 5 steps): 6 s on one H100 GPU.", "r²SCAN relaxation in a fixed cell, 3 runs (cell with vacuum): from 17 s (22 atoms, 49 k-points, 6 steps) to 1.9 min (33 atoms, 42 k-points, 7 steps) on 16 vCPUs, summing to 3.4 min.", "r²SCAN single point, 4 runs: from 62 s (11 atoms, 1,400 k-points) to 3.8 min (33 atoms, 100 k-points, cell with vacuum) on 4 vCPUs (Intel Xeon), summing to 12 min.", "r²SCAN single point, 6 runs: from 18 s (11 atoms, 1,200 k-points) to 78 s (66 atoms, 48 k-points, cell with vacuum) on 16 vCPUs, summing to 4.4 min.", "Together these used 5.1 vCPU-hours and 6 s of an H100.", "These runs were for 5 cuts of its faces together."]}}